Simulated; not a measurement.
{"formula": "Ge4Se3S", "space_group": "Pmn2_1", "property": "band gap under pressure", "method": {"name": "r²SCAN, from cells of slightly less and more volume with the shape and atoms relaxed, at 0 K", "program": "dft", "known_error": "In our tests of r²SCAN on nine mostly stiff crystals without moments, the gap's dE/d ln V was on average 1.0 eV from the measured one and its dE/dP 7 meV per GPa, though a soft crystal's error per GPa can be many times that."}, "caution": "Some of these results are doubtful; see the notes after them.", "values": {"gap_slope_with_pressure_meV_per_GPa": null, "gap_slope_with_log_volume_eV": null, "least_direct_gap_slope_with_log_volume_eV": 5.04, "hydrostatic_bulk_modulus_GPa": 27.4}, "structure": {"cell": {"a": 11.241, "b": 5.733, "c": 5.728}, "sites": [["Ge", "2a", 0, 0.2075, 0], ["Ge", "2a", 0, 0.7789, 0.5245], ["Ge", "4b", 0.2488, 0.7232, 0.0049], ["Se", "2a", 0, 0.2253, 0.4562], ["Se", "4b", 0.2499, 0.2704, 0.9542], ["S", "2a", 0, 0.7882, 0.9498]], "relaxed_in": "r²SCAN", "starting_structure": "a calculated one from the Alexandria database"}, "ground_state": {"method": "r²SCAN", "program": "dft", "energy_above_hull_meV_per_atom": 94, "band_gap_eV": 0.97, "magnetic_order": "none"}, "notes_on_the_results": {"notes": ["With 2% less and more volume (steps of 0.02 in ln V), and the shape and atoms relaxed, the pressure changes by +0.58 and −0.52 GPa, which is a bulk modulus of 27.4 GPa. Each 1% of volume changes a by 0.22%, b by 0.43% and c by 0.35%.", "The r²SCAN gap changes by −80 meV when squeezed and by +66 meV when stretched. Those make no single slope. The squeezed side alone gives a dE/d ln V of 4.02 eV and the stretched side 3.28, and neither counts as a result.", "The least direct gap changes by −100 meV when squeezed and by +102 meV when stretched, so its dE/d ln V is 5.04 eV and its dE/dP is −184.1 meV per GPa.", "A small strain leads to a lower energy, so the structure may be unstable, and these results are for it with its symmetry kept.", "The remaining notes are on the crystal's structure and ground state.", "At its size, the gap in r²SCAN is typically 20 to 40% too narrow, by our tests, and can be under half the real one."]}, "run_times": {"this_property": ["r²SCAN relaxation in a fixed cell, 6 runs (16 atoms, 100 k-points): from 12 s (1 step) to 42 s (5 steps) on 16 vCPUs (AMD EPYC), summing to 2.8 min.", "r²SCAN single point with band energies, 3 runs (16 atoms, 24 k-points, bands at 32 k-points): 44 to 52 s each on 4 vCPUs (Intel Xeon), summing to 2.4 min.", "Together these used 55 vCPU-minutes."]}}